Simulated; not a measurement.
{"material": "amorphous Ta₀.₆Sc₀.₄O₂.₁ on monolayer MoS₂", "family": "amorphous insulators on monolayer channels", "design": {"channel": "MoS2", "host": "Ta", "guest": "Sc", "share": 0.4, "nitrogen": 0}, "what": "one periodic stack of amorphous Ta₀.₆Sc₀.₄O₂.₁ and monolayer MoS₂, with two interfaces", "formula": "Mo12Sc14Ta22H8O80S24", "method": "A stack is periodic, with one perfect trigonal prismatic sheet of 12 formula units between the two faces of a film of the insulator. The film was melted and quenched alone by the learned potential PET-MAD, with every mass set to 25 u, and four hydrogens on each face, which extra anions balance (two H₂O in an oxide). Restraints kept it within 21 Å, the anions apart, and each hydrogen on an anion near its face. That potential, with D3's dispersion, laid the sheet on the film and set the stack's height. Then r²SCAN+rVV10 relaxed its atoms for up to about eight steps at Γ, and r²SCAN at one other k-point lined up the sheet and the film's middle by the potentials at their atoms. The insulator's edges are medians over 6 cells of the glass alone, which PET-MAD quenched and r²SCAN relaxed. They are from PBE0 with 1/ε∞ of exact exchange, in one snapshot of PET-MAD's zero-point and 300 K vibrations. The sheet is cut from the 2H crystal, as r²SCAN+rVV10 relaxes that. Its edges are the free sheet's in HSE06, each moved as spin–orbit coupling moves r²SCAN's. The code is our DFT code, but for the crystal, the spin–orbit shifts and the glass's ε∞, which are VASP's.", "check_against_measurements": {"summary": "This method failed its check, against 20 barriers for holes by photoemission on MoS₂ and WS₂ of one or more layers. A change of insulator was 1.31 eV off (root mean square), where 0.5 was allowed and predicting no change gives 1.28. The values were 1.0 eV off, and the worst, one each of TiO₂ and ZnO, 2.5 eV. Three changes of channel on silica were 0.95 eV off, against 0.57. Six conduction edges by internal photoemission were from 0.4 eV too low to 1.4 eV too high. These figures are from before hydrogen was tethered to the anions in the melt. The channel's gap, which the barrier for electrons subtracts, is unchecked, as are the density, the permittivity and the bonds.", "properties": {}}, "caveats": ["The barriers rest on the dipoles of the film's faces, which the potential and the assumed amount of hydrogen set, and the standard errors leave that out. The potential feels no long-range field, and nothing keeps a film unpolarised. So a stack's barriers are for the film's middle, between faces whose own can differ by 2 eV. An insulator that is grown on a sheet may meet it quite differently, and its screening of the sheet's gap isn't included.", "A stack has a gap if r²SCAN gives it over 0.3 eV at its one k-point. The others are averaged in, and the mean is unsound if they are the majority.", "By our own rule, a cell is partly crystallised if its cations' strongest Bragg peak is over half a perfect crystal's. Glassy ones have 0.15 to 0.4 of it, and some lie between.", "The hybrid's gaps of these glasses can miss those of real films by about 2 eV either way. Silica's is 9.9 eV against a measured 8.9 (Afanas'ev and Stesmans, 2000).", "The quick quench leaves defects in some films, such as molecules of water, or silicon with under four anions."], "this_stack": {"electron_barrier_ev": 1.885, "hole_barrier_ev": 1.912, "r2scan_gap_at_one_k_point_ev": 2.119}, "mean_of_all_stacks": {"electron_barrier_ev": 1.823, "hole_barrier_ev": 1.975, "percent_with_a_gap": 100.0}, "partly_crystallised": false, "strongest_bragg_peak_of_the_cations": 0.295, "closest_pair_across_without_hydrogen": {"atoms": "S–O", "angstrom": 3.03}, "hydrogens_on_no_anion": 0, "oxygens_with_two_or_more_hydrogens": 0, "quench_ps": 14.1, "structure_from_learned_potential": {"lattice_angstrom": [[11.0, 0.0, 0.0], [-5.5, 9.526, 0.0], [0.0, 0.0, 26.667]], "sites_fractional": [["Mo", 0.1599, 0.6774, 0.0548], ["S", 0.8269, 0.3442, 0.9968], ["S", 0.8266, 0.3444, 0.1135], ["Mo", 0.3244, 0.009, 0.0553], ["S", 0.993, 0.6773, 0.9967], ["S", 0.9939, 0.6785, 0.113], ["Mo", 0.159, 0.1765, 0.0552], ["S", 0.8263, 0.8443, 0.9962], ["S", 0.8247, 0.8443, 0.1125], ["Mo", 0.3256, 0.5105, 0.0547], ["S", 0.9936, 0.1778, 0.9967], ["S", 0.9921, 0.1766, 0.1132], ["Mo", 0.4923, 0.8447, 0.0541], ["S", 0.1588, 0.5102, 0.9966], ["S", 0.1595, 0.5109, 0.1132], ["Mo", 0.4927, 0.344, 0.0551], ["S", 0.1596, 0.0109, 0.9968], ["S", 0.1585, 0.0104, 0.1137], ["Mo", 0.6587, 0.6775, 0.0545], ["S", 0.3259, 0.343, 0.9967], ["S", 0.3259, 0.3442, 0.1133], ["Mo", 0.826, 0.011, 0.0544], ["S", 0.492, 0.6771, 0.9961], ["S", 0.4923, 0.679, 0.1124], ["Mo", 0.6604, 0.177, 0.0551], ["S", 0.3249, 0.8441, 0.9964], ["S", 0.3264, 0.8436, 0.113], ["Mo", 0.8264, 0.5107, 0.055], ["S", 0.4918, 0.1754, 0.9979], ["S", 0.4929, 0.1771, 0.1133], ["Mo", 0.993, 0.8445, 0.0548], ["S", 0.6598, 0.511, 0.9968], ["S", 0.6591, 0.5115, 0.1129], ["Mo", 0.9929, 0.3436, 0.0551], ["S", 0.66, 0.0115, 0.9962], ["S", 0.6595, 0.0105, 0.1125], ["O", 0.0192, 0.0467, 0.7951], ["O", 0.6066, 0.3371, 0.8978], ["O", 0.3256, 0.1427, 0.8603], ["Ta", 0.1525, 0.7215, 0.311], ["O", 0.1893, 0.8213, 0.3682], ["O", 0.7089, 0.1132, 0.6219], ["O", 0.9011, 0.0215, 0.5923], ["Sc", 0.6677, 0.767, 0.2474], ["O", 0.9975, 0.305, 0.5826], ["O", 0.1641, 0.8259, 0.8224], ["O", 0.9995, 0.1478, 0.4887], ["Ta", 0.3479, 0.5954, 0.3356], ["O", 0.572, 0.2684, 0.7907], ["O", 0.4905, 0.8301, 0.4969], ["O", 0.8039, 0.6746, 0.3992], ["O", 0.3852, 0.302, 0.6608], ["Sc", 0.5964, 0.4249, 0.6373], ["Ta", 0.1581, 0.4211, 0.5448], ["O", 0.7337, 0.6529, 0.3018], ["Ta", 0.4582, 0.757, 0.5606], ["O", 0.2833, 0.5923, 0.577], ["O", 0.9655, 0.3612, 0.4147], ["O", 0.405, 0.1171, 0.6021], ["O", 0.3931, 0.9271, 0.6827], ["Ta", 0.6023, 0.1479, 0.4572], ["O", 0.0664, 0.5294, 0.7989], ["O", 0.6764, 0.6108, 0.5957], ["O", 0.8774, 0.8433, 0.2242], ["O", 0.9915, 0.6179, 0.4316], ["O", 0.5956, 0.7108, 0.4161], ["Ta", 0.9469, 0.5205, 0.6712], ["O", 0.4212, 0.8989, 0.5849], ["Sc", 0.9224, 0.1602, 0.4163], ["Sc", 0.1231, 0.5395, 0.435], ["O", 0.5338, 0.1542, 0.3942], ["Ta", 0.9954, 0.9957, 0.5177], ["O", 0.3189, 0.728, 0.2908], ["O", 0.8169, 0.9408, 0.4058], ["O", 0.1159, 0.1253, 0.2765], ["O", 0.5728, 0.4652, 0.4578], ["Ta", 0.9038, 0.1698, 0.6394], ["O", 0.1217, 0.6954, 0.7104], ["O", 0.7193, 0.0704, 0.4575], ["Sc", 0.6731, 0.8672, 0.4659], ["O", 0.3336, 0.6362, 0.4037], ["O", 0.0531, 0.9305, 0.465], ["O", 0.794, 0.8521, 0.5173], ["Sc", 0.741, 0.0787, 0.2876], ["O", 0.8672, 0.6337, 0.8184], ["Sc", 0.0224, 0.8037, 0.4087], ["O", 0.6409, 0.9323, 0.2289], ["O", 0.7891, 0.457, 0.634], ["Ta", 0.8021, 0.8148, 0.6028], ["O", 0.6154, 0.8089, 0.5998], ["Ta", 0.2087, 0.9012, 0.7003], ["O", 0.3069, 0.0544, 0.7454], ["Ta", 0.5434, 0.2218, 0.3272], ["O", 0.9647, 0.8694, 0.3459], ["O", 0.8019, 0.9258, 0.3023], ["O", 0.8604, 0.2889, 0.2661], ["O", 0.5042, 0.6082, 0.5195], ["Sc", 0.1889, 0.0189, 0.8082], ["O", 0.3593, 0.1937, 0.3296], ["Ta", 0.4898, 0.3076, 0.8423], ["Ta", 0.5204, 0.0668, 0.638], ["O", 0.9546, 0.3571, 0.6769], ["O", 0.8211, 0.5612, 0.2132], ["Sc", 0.9239, 0.3788, 0.3415], ["O", 0.1019, 0.2064, 0.3752], ["O", 0.5715, 0.5069, 0.8231], ["O", 0.5733, 0.2241, 0.6782], ["Ta", 0.002, 0.6499, 0.5456], ["Ta", 0.0327, 0.6794, 0.7839], ["O", 0.1632, 0.7906, 0.5195], ["Ta", 0.236, 0.2714, 0.3277], ["O", 0.1734, 0.0651, 0.5543], ["O", 0.7203, 0.3264, 0.4746], ["Sc", 0.4253, 0.5315, 0.4422], ["O", 0.2536, 0.3284, 0.5708], ["O", 0.7355, 0.756, 0.7626], ["O", 0.4451, 0.0763, 0.4959], ["O", 0.0459, 0.8602, 0.7455], ["O", 0.0476, 0.5137, 0.5173], ["Ta", 0.7641, 0.5138, 0.2801], ["O", 0.7315, 0.3913, 0.3496], ["O", 0.8165, 0.5802, 0.5117], ["Ta", 0.618, 0.521, 0.527], ["Sc", 0.7802, 0.5013, 0.4335], ["O", 0.8647, 0.5542, 0.7314], ["O", 0.3733, 0.439, 0.37], ["Sc", 0.8951, 0.9267, 0.732], ["O", 0.1677, 0.9827, 0.6493], ["O", 0.9531, 0.5708, 0.3019], ["O", 0.099, 0.1922, 0.6522], ["O", 0.2516, 0.4279, 0.2909], ["O", 0.5416, 0.5972, 0.2153], ["O", 0.0494, 0.6315, 0.6126], ["O", 0.1323, 0.5444, 0.3468], ["O", 0.8219, 0.1688, 0.3517], ["O", 0.3385, 0.2951, 0.7847], ["O", 0.8552, 0.0655, 0.6988], ["O", 0.5465, 0.7139, 0.3219], ["Sc", 0.4563, 0.2621, 0.7286], ["O", 0.534, 0.3619, 0.5635], ["Ta", 0.7083, 0.5813, 0.7716], ["O", 0.1123, 0.8443, 0.2696], ["Ta", 0.2385, 0.1875, 0.6168], ["O", 0.5979, 0.4766, 0.7152], ["Ta", 0.7375, 0.7827, 0.3635], ["Sc", 0.3046, 0.9787, 0.5455], ["O", 0.5591, 0.0856, 0.2955], ["O", 0.2246, 0.4455, 0.4768], ["O", 0.8475, 0.8142, 0.6677], ["O", 0.5898, 0.3507, 0.2698], ["Ta", 0.9956, 0.9293, 0.2784], ["O", 0.9527, 0.8003, 0.5706], ["H", 0.5576, 0.9219, 0.2131], ["H", 0.8957, 0.3275, 0.2335], ["H", 0.8656, 0.6582, 0.2019], ["H", 0.4629, 0.5059, 0.2095], ["H", 0.3302, 0.3776, 0.7806], ["H", 0.018, 0.1292, 0.8062], ["H", 0.5885, 0.2809, 0.9277], ["H", 0.0176, 0.4388, 0.7832]]}, "structure_after_r2scan": {"lattice_angstrom": [[11.0, 0.0, 0.0], [-5.5, 9.526, 0.0], [0.0, 0.0, 26.667]], "sites_fractional": [["Mo", 0.1266, 0.7069, 0.0602], ["S", 0.7934, 0.3734, 0.0016], ["S", 0.7929, 0.3734, 0.1187], ["Mo", 0.2916, 0.0391, 0.061], ["S", 0.9599, 0.7075, 0.0016], ["S", 0.9603, 0.7081, 0.118], ["Mo", 0.1265, 0.2069, 0.061], ["S", 0.7923, 0.8735, 0.0016], ["S", 0.7918, 0.8735, 0.1186], ["Mo", 0.2928, 0.5404, 0.0607], ["S", 0.9604, 0.2068, 0.0021], ["S", 0.9587, 0.2064, 0.1193], ["Mo", 0.4591, 0.8737, 0.0601], ["S", 0.1264, 0.5399, 0.0019], ["S", 0.1258, 0.5403, 0.1192], ["Mo", 0.46, 0.3744, 0.0609], ["S", 0.1263, 0.0408, 0.0022], ["S", 0.125, 0.0393, 0.1196], ["Mo", 0.6258, 0.7067, 0.0603], ["S", 0.2931, 0.3735, 0.0023], ["S", 0.2934, 0.3743, 0.1196], ["Mo", 0.7924, 0.0401, 0.0603], ["S", 0.4589, 0.7065, 0.0018], ["S", 0.4596, 0.7079, 0.1188], ["Mo", 0.6265, 0.2071, 0.0604], ["S", 0.2924, 0.8739, 0.0018], ["S", 0.2927, 0.8727, 0.1192], ["Mo", 0.7931, 0.5402, 0.06], ["S", 0.4578, 0.2057, 0.0032], ["S", 0.4597, 0.2068, 0.1194], ["Mo", 0.9591, 0.8741, 0.0603], ["S", 0.6259, 0.5403, 0.0018], ["S", 0.6281, 0.5409, 0.1188], ["Mo", 0.9596, 0.3734, 0.0604], ["S", 0.6262, 0.0406, 0.0016], ["S", 0.6257, 0.0407, 0.1186], ["O", 0.03, 0.032, 0.7926], ["O", 0.5849, 0.3465, 0.9004], ["O", 0.3244, 0.1375, 0.8534], ["Ta", 0.1623, 0.7145, 0.3089], ["O", 0.1991, 0.809, 0.3671], ["O", 0.7218, 0.1035, 0.621], ["O", 0.9144, 0.0124, 0.5907], ["Sc", 0.6749, 0.7605, 0.2469], ["O", 0.0083, 0.2951, 0.5807], ["O", 0.1745, 0.8003, 0.8183], ["O", 0.02, 0.1502, 0.4894], ["Ta", 0.3594, 0.5888, 0.3324], ["O", 0.5822, 0.2746, 0.7917], ["O", 0.502, 0.8223, 0.4959], ["O", 0.8154, 0.6668, 0.3983], ["O", 0.3984, 0.2924, 0.659], ["Sc", 0.6093, 0.4169, 0.6354], ["Ta", 0.1654, 0.4064, 0.5407], ["O", 0.7386, 0.6427, 0.3012], ["Ta", 0.4687, 0.744, 0.5588], ["O", 0.292, 0.5785, 0.5727], ["O", 0.9732, 0.3557, 0.4133], ["O", 0.4216, 0.1077, 0.6018], ["O", 0.4038, 0.9156, 0.683], ["Ta", 0.6119, 0.1375, 0.4576], ["O", 0.0686, 0.5034, 0.7927], ["O", 0.6926, 0.5997, 0.5927], ["O", 0.8845, 0.8299, 0.2233], ["O", 0.003, 0.6127, 0.4328], ["O", 0.608, 0.7033, 0.415], ["Ta", 0.9564, 0.5074, 0.6671], ["O", 0.4321, 0.8839, 0.5857], ["Sc", 0.9352, 0.1559, 0.4155], ["Sc", 0.1363, 0.5342, 0.4326], ["O", 0.5434, 0.1426, 0.3945], ["Ta", 0.0112, 0.9918, 0.5159], ["O", 0.329, 0.7206, 0.2887], ["O", 0.8302, 0.9349, 0.4042], ["O", 0.1244, 0.1178, 0.2754], ["O", 0.5815, 0.4539, 0.4552], ["Ta", 0.9162, 0.1605, 0.6378], ["O", 0.132, 0.6822, 0.7067], ["O", 0.7335, 0.0649, 0.4557], ["Sc", 0.6846, 0.8609, 0.464], ["O", 0.3467, 0.6296, 0.4006], ["O", 0.0667, 0.9293, 0.4619], ["O", 0.8105, 0.8512, 0.5144], ["Sc", 0.7542, 0.0741, 0.2858], ["O", 0.8747, 0.6126, 0.8144], ["Sc", 0.0332, 0.7961, 0.4071], ["O", 0.6565, 0.9298, 0.2271], ["O", 0.7955, 0.434, 0.631], ["Ta", 0.8155, 0.8053, 0.5996], ["O", 0.6271, 0.7948, 0.5977], ["Ta", 0.2209, 0.8902, 0.6994], ["O", 0.3135, 0.0442, 0.7454], ["Ta", 0.5512, 0.2099, 0.3273], ["O", 0.9743, 0.8589, 0.3436], ["O", 0.8131, 0.9178, 0.3008], ["O", 0.8655, 0.2871, 0.2647], ["O", 0.5171, 0.5997, 0.5176], ["Sc", 0.1894, 0.9902, 0.8075], ["O", 0.3662, 0.1808, 0.3295], ["Ta", 0.4857, 0.3098, 0.8391], ["Ta", 0.5332, 0.0554, 0.6384], ["O", 0.9671, 0.3455, 0.6749], ["O", 0.828, 0.5538, 0.2146], ["Sc", 0.9359, 0.3719, 0.3399], ["O", 0.1158, 0.2064, 0.3742], ["O", 0.5777, 0.5108, 0.8195], ["O", 0.5822, 0.2072, 0.6805], ["Ta", 0.0128, 0.6401, 0.5408], ["Ta", 0.0401, 0.6564, 0.7794], ["O", 0.1773, 0.7805, 0.5161], ["Ta", 0.2478, 0.2643, 0.3261], ["O", 0.1875, 0.0545, 0.5533], ["O", 0.7273, 0.3171, 0.474], ["Sc", 0.436, 0.522, 0.4391], ["O", 0.2639, 0.3177, 0.568], ["O", 0.749, 0.7464, 0.7594], ["O", 0.4565, 0.0646, 0.4974], ["O", 0.0549, 0.8428, 0.7443], ["O", 0.056, 0.5004, 0.5145], ["Ta", 0.7711, 0.5037, 0.2814], ["O", 0.7396, 0.3807, 0.3496], ["O", 0.8245, 0.5698, 0.5092], ["Ta", 0.6256, 0.5074, 0.5247], ["Sc", 0.7908, 0.4913, 0.4316], ["O", 0.8746, 0.5444, 0.7261], ["O", 0.3884, 0.4337, 0.3671], ["Sc", 0.9093, 0.9153, 0.7293], ["O", 0.1821, 0.974, 0.6484], ["O", 0.9611, 0.5674, 0.3048], ["O", 0.1136, 0.1852, 0.6497], ["O", 0.268, 0.4207, 0.2878], ["O", 0.527, 0.595, 0.2182], ["O", 0.0548, 0.62, 0.6081], ["O", 0.1443, 0.5339, 0.3436], ["O", 0.8396, 0.1622, 0.3494], ["O", 0.3507, 0.3049, 0.7801], ["O", 0.8702, 0.0553, 0.6967], ["O", 0.5594, 0.7125, 0.3213], ["Sc", 0.4637, 0.2515, 0.7271], ["O", 0.5374, 0.3503, 0.5622], ["Ta", 0.7164, 0.5702, 0.7694], ["O", 0.1248, 0.8386, 0.2678], ["Ta", 0.2524, 0.18, 0.6145], ["O", 0.6082, 0.466, 0.7124], ["Ta", 0.7491, 0.776, 0.3624], ["Sc", 0.3167, 0.9642, 0.5468], ["O", 0.5704, 0.0757, 0.2956], ["O", 0.2361, 0.4383, 0.4726], ["O", 0.8626, 0.8038, 0.6642], ["O", 0.5968, 0.3404, 0.2707], ["Ta", 0.0057, 0.9214, 0.2764], ["O", 0.9664, 0.7933, 0.5661], ["H", 0.5738, 0.9221, 0.2116], ["H", 0.8978, 0.3262, 0.2318], ["H", 0.8697, 0.6537, 0.2061], ["H", 0.4422, 0.5059, 0.2203], ["H", 0.3571, 0.393, 0.7717], ["H", 0.0363, 0.1181, 0.8037], ["H", 0.5516, 0.2936, 0.9312], ["H", 0.0287, 0.4112, 0.7784]]}, "definitions": "The barrier for holes is the channel's valence edge less the insulator's, and that for electrons is the insulator's conduction edge less the channel's. By our own rule, the glass's valence edge passes over one filled level for every 20 anions, which in oxides usually puts it 0.2 to 0.7 eV under the highest, and with nitrogen can put it further. Its conduction edge passes over up to as many empty levels that are spread over fewer than ten atoms.", "run_times": ["r²SCAN and HSE06 on the channel in our DFT code, 2 runs (3 to 12 atoms): 8 to 30 s each on 16 vCPUs (AMD EPYC, Intel Xeon).", "melt, quench and vibrations of the glass with PET-MAD, 6 runs (99 atoms): 2,067 to 2,148 s each on 4 vCPUs (AMD EPYC).", "r²SCAN relaxation of the glass in our DFT code, 6 runs (99 atoms): 135 to 538 s each on 16 vCPUs (AMD EPYC, Intel Xeon).", "levels of the glass in our DFT code, once with HSE06 and twice with dielectric-dependent PBE0, 6 runs (99 atoms): 218 to 419 s each on 16 vCPUs (AMD EPYC).", "melt and quench of the film with PET-MAD, 16 runs (124 atoms): 1,950 to 2,430 s each on 4 vCPUs (AMD EPYC).", "relaxation of the sheet on the film with PET-MAD and D3, 16 runs (160 atoms): 234 to 647 s each on 4 vCPUs (AMD EPYC, Intel Xeon).", "r²SCAN+rVV10 relaxation of the stack in our DFT code, 16 runs (160 atoms): 65 to 120 s each on 16 vCPUs (AMD EPYC, Intel Xeon)."]}